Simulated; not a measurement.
{"formula": "K2GeSe3", "space_group": "P-1", "property": "point defect", "of": {"defect": "N on Se's site", "site": ["Se", "2i", 0.2761, 0.9552, 0.4705]}, "method": {"name": "r²SCAN+rVV10 supercell at one k-point, searched from several starting structures in PBEsol, corrected for its size, and set against HSE06's band edges", "program": "VASP 6.6.1, with our DFT code for the band edges and the permittivity, and pydefect 0.10.1 for the correction", "known_error": "Twenty-four acceptors' levels were 0.26 eV from measured ones on average, and mostly too deep; formation energies were 0.5 eV off for Schottky and Frenkel pairs, nearly all in halides, and a like calculation of neutral oxygen vacancies was 0.8 eV off."}, "notes": ["N₂ is taken as no richer than at 1000 K and 1 bar, and all else is at 0 K.", "The remaining notes are on the crystal's structure and ground state.", "The gap in r²SCAN+rVV10 is typically 20 to 30% too narrow, by our tests."], "caution": "Some of these results are doubtful; see the notes after them.", "values": {"host_band_gap_eV": 2.67, "stable_charges": [0, -1], "transition_levels": [{"charges": "0/-1", "above_valence_band_eV": 1.14, "below_conduction_band_eV": 1.53}], "formation_energy_with_fermi_level_at_valence_band_top_eV": {"0": 2.93, "-1": 4.07}, "formation_energy_with_fermi_level_in_mid_gap_eV": 2.74, "growth_for_these_energies": {"favours_the_defect": "most", "chemical_potentials_from_elements_at_0_K_eV": {"N": -1.03, "Se": -0.5}, "in_equilibrium_with": ["N₂ gas at 1000 K and 1 bar", "solid K₄Ge₂Se₅ (structure by analogy)"]}, "unpaired_electrons": {"0": 1, "-1": 0}, "capture_of_a_carrier": {"charge_before": 0, "captures": "electron", "zero_phonon_line_eV": 1.53, "relaxation_energy_eV": 0.65, "mean_phonon_energy_meV": 35, "huang_rhys_factor": 18.4, "classical_barrier_to_nonradiative_capture_eV": 0.3, "emission_peak_if_radiative_eV": 0.88, "emission_width_at_300_K_eV": 0.46}}, "structure": {"cell": {"a": 6.811, "b": 7.371, "c": 8.497, "alpha": 74.47, "beta": 72.64, "gamma": 66.77}, "sites": [["K", "2i", 0.1004, 0.2023, 0.1176], ["K", "2i", 0.3563, 0.5368, 0.3146], ["Ge", "2i", 0.3594, 0.0596, 0.6872], ["Se", "2i", 0.1564, 0.3874, 0.716], ["Se", "2i", 0.2761, 0.9552, 0.4705], ["Se", "2i", 0.3708, 0.8132, 0.921]], "relaxed_in": "r²SCAN+rVV10", "starting_structure": "a calculated one from the Materials Project"}, "ground_state": {"method": "r²SCAN+rVV10", "program": "our DFT code", "energy_above_hull_meV_per_atom": 0, "magnetic_order": "none"}, "notes_on_the_results": {"notes": ["Charges from +1 to −1 were calculated, in a supercell of 48 atoms whose images lie 11.6 Å apart. There, at one mean-value k-point, away from Γ, VASP relaxed twelve defect structures with PBEsol, and then, with r²SCAN+rVV10, the best at each charge that the defect held. A relaxation stops, often at its first step in the second functional, once it is predicted to gain under 4 meV more in the first or 8 meV in the second, and that gain is counted. One that runs out of steps may have up to 50 meV left. The size correction (after Kumagai and Oba) uses a static permittivity of 6.7 to 8.1 by axis. Of three sites it is on the one that is lowest at a charge of −1, by 1.07 and 1.11 eV in PBEsol. Its other charges were started only there, and on another site its levels may differ.", "Aligned by the mean electrostatic potential, HSE06's valence-band top lies 0.32 eV below r²SCAN+rVV10's, and its conduction-band bottom 0.32 eV above r²SCAN+rVV10's, whose gap is 2.03 eV with the supercell's settings. Unless it is said below, a deep level stays put while those edges move, so its depth changes by that edge's shift.", "At a charge of −1, it has 2 Ge at 1.86 Å and 1 K at 3.12 Å, where Se had 2 Ge at 2.42 to 2.46 Å and 1 K at 3.35 Å, and lies 0.5 Å off the site. At a charge of 0, with one unpaired electron and 73% of the atoms' spin on one N, it has 2 Ge at 1.91 Å and 1 K at 3.25 Å, where Se had 2 Ge at 2.42 to 2.46 Å and 1 K at 3.35 Å, and lies 0.6 Å off the site.", "At a charge of 0 the defect can capture an electron from the conduction-band bottom, which frees 1.53 eV. The atoms then move, by 4.7 amu^½ Å in mass-weighted distance, and give 0.65 eV to phonons, so the emission peaks at 0.88 eV. Of that relaxation, 0.18 eV is the correction for the cell's size, mostly for the ions' polarisation beyond it. The motion and its forces are only those within the cell. By the forces that set off that motion, the phonons' mean energy is 35 meV, and so the Huang–Rhys factor is 18. That makes the band 0.36 eV wide at half its height in the cold, and 0.46 eV at 300 K. The two states' parabolas cross 0.30 eV up, which is the classical barrier to capture without light. Any error in HSE06's gap passes into these energies. Stiff modes rule the phonons' mean energy, so the Huang–Rhys factor is a lower bound. The electron is taken from its band's edge, though by this method it first traps itself in this crystal, by 0.30 eV, which would lower the zero-phonon line by as much. In our tests in GaN, this method's emission peaks were 0.15 to 0.9 eV too low.", "These numbers aren't settled, and are only for information. With the Fermi level at the valence-band top, the formation energy came out at 3.81 eV at a charge of +1.", "Only the nearest neighbours are listed, so longer bonds may be left out. HSE06 often makes so wide a gap too narrow, by a few tenths of an eV or, in the widest, by over 2 eV, so levels may lie further from one edge or both than is given, and one just inside the true gap may be missed. The edges' error also passes into the formation energies of charged states, and of those with a shallow or localised carrier."]}, "run_times": {"this_property": ["Our DFT code, r²SCAN single point, 2 runs (12 atoms): 11 s (36 k-points) and 33 s (120 k-points) on 4 vCPUs (Intel Xeon 6975P-C).", "Our DFT code, r²SCAN single point with band energies, 2 runs (12 atoms): 13 s (60 k-points, bands at 4 k-points) and 25 s (36 k-points, bands at 106 k-points) on 4 vCPUs.", "Our DFT code, r²SCAN single point with band energies, 2 runs (12 atoms, 36 k-points): 9 s (bands at 45 k-points) and 24 s (bands at 53 k-points) on 16 vCPUs (AMD EPYC).", "Our DFT code, HSE06 single point with band energies (12 atoms, 36 k-points, bands at 3 k-points): 1.9 min on 32 vCPUs (AMD EPYC).", "Our DFT code, r²SCAN DFPT Γ-point phonons, permittivity and Born charges with their ground state (12 atoms, 48 k-points, further k-points of its own for the field's response): 46 s on 16 vCPUs (AMD EPYC).", "pydefect, finite-size charge corrections, 13 runs: 2 to 4 s each on 4 vCPUs (AMD EPYC), summing to 32 s.", "Its runs, timed or not, include those on the perfect crystal, and any on an element, but not those behind its hull of competing phases."]}}